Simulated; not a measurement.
{"material": "amorphous SiO₂/largely crystalline HfO₂ with an oxide layer of 50% Li and 50% Mg", "family": "dipole layers between amorphous silica and largely crystalline hafnia", "design": {"dopant": "Li", "codopant": "Mg", "share": 50}, "added_cations_1e14_per_cm2": {"Li": 3.63, "Mg": 3.63}, "method": "Learned potentials made this structure. NEP89 quenched the two films, and PET-MAD relaxed them, and then, with every mass set to 25 u, melted the middle of the stack at 5000 K, held it at 3200 K for 4.5 ps, cooled it to 1400 K in 9 ps and then to 100 K, and relaxed it. r²SCAN at 500 eV (PAW, Γ point, dipole correction) then relaxed it for up to 12 steps, towards 0.12 eV/Å. Atoms tagged 0 stayed where the potentials put them, and those tagged 2 moved as one body. The undoped stacks' and crystalline oxides' values were calculated beforehand in the DFT code, with the same PAW files. A threshold shift is the vacuum step of a blank, which is the same stack with a layer of HfO₂, less this stack's.", "check_against_measurements": "This method missed its check: for six elements, differences between mean shifts were 0.32 V off, where 0.25 was allowed and predicting no change gives 0.44. That supports a large change's direction, and not its size. The other quantities are unchecked. No measured shift was compared for Li.", "limits": "There is no silicon channel, gate metal or fixed charge, and the layer was put at the interface by hand. The potentials have no explicit long-range electrostatics. PET-MAD's energies favour large dipoles more than r²SCAN's do, so it probably exaggerates differences between layers. The slab's free faces can set its gap. The melt's height is fixed by an assumed volume for each oxide, which the added thickness mostly repeats.", "note": "This is one small glass. Its step scatters from glass to glass by 0.6 to 1.2 V, depending on the layer, so only the mean of many is a prediction. A state's shares are as the DFT code divides it among the atoms, and another division would give other shares.", "zero_of_the_shifts": "The blank only adds HfO₂ to HfO₂, which should shift nothing, yet its vacuum step lies 0.26 ± 0.05 V from that of the stack with no layer, for an unknown cause. So the zero of these shifts is unsure by about that much, and those from the blank were mostly more negative than the measured ones.", "threshold_shift_of_all_cells_V": {"mean": -0.678, "standard_error": 0.085, "cells": 128, "mean_from_the_stack_with_no_layer": -0.414}, "r2SCAN": {"vacuum_step_hafnia_less_silica_eV": -0.917, "slab_gap_eV": 4.433, "highest_filled_state_shares": {"O": 0.92, "Si": 0.0, "Hf": 0.05, "Li": 0.02, "Mg": 0.01}, "lowest_empty_state_shares": {"O": 0.6, "Si": 0.21, "Hf": 0.13, "Li": 0.04, "Mg": 0.02}, "threshold_shift_V": -0.908, "largest_force_left_eV_per_angstrom": 0.1, "dopants": {"Li": {"effective_coordination_number": 2.59, "oxygen_bond_angstrom": 1.917, "share_of_its_oxygens_on_Si": 0.55, "share_of_its_oxygens_on_Hf": 0.64}, "Mg": {"effective_coordination_number": 4.72, "oxygen_bond_angstrom": 2.061, "share_of_its_oxygens_on_Si": 0.5, "share_of_its_oxygens_on_Hf": 0.78}}, "Si_O_Si_bridges": 39, "oxygens_on_one_Si": 17, "O_O_bonds": 0}, "structure_from_the_learned_potentials": {"cell_angstrom": [10.5, 10.5, 28.0], "elements": "O Si O O O O O O Si Si O O O Si O O O Si O O Si O O O Si Si O Si Si Si Si O O O O O O Si Si O Si O Si O O O O O Si Si O O O Si O O O Si O O Si O Si O O Si Si O O O O O Hf O O O Hf O O O O O O O O O Hf O Hf O O O O O O O Hf O O O O O Hf O Hf O O O Hf O Hf Hf Hf O O O Hf O Hf Hf O O O Hf Hf O Hf O Hf O O Hf O O O Hf O Hf Hf Hf O Hf O O Li O Mg O Mg Mg Li O O O Mg Li O Li", "tags": "11000011000111110101000110110001100010001001010111000100100101010110100021211122221122221212212211122111121222221212111121122122212211111212211111111111111111", "positions_angstrom": [[0.196, 3.127, 14.45], [0.457, 1.556, 9.198], [7.84, 9.416, 5.838], [8.157, 5.403, 7.628], [1.144, 0.239, 6.085], [3.814, 4.537, 5.826], [6.995, 8.544, 10.274], [7.092, 0.754, 9.647], [5.002, 1.686, 6.361], [2.759, 5.348, 6.788], [5.724, 2.92, 5.615], [4.507, 1.33, 12.527], [4.88, 10.101, 10.466], [4.671, 10.216, 12.08], [7.691, 5.926, 12.161], [5.19, 6.364, 12.833], [7.448, 3.324, 9.136], [9.085, 5.374, 11.597], [1.737, 1.59, 8.207], [3.345, 9.454, 12.595], [8.158, 5.497, 6.0], [0.932, 2.723, 5.887], [3.029, 6.828, 6.207], [9.219, 5.051, 9.992], [10.023, 8.21, 11.913], [9.995, 9.21, 8.891], [9.992, 8.625, 10.351], [9.3, 3.002, 13.643], [6.322, 9.556, 6.404], [4.019, 7.942, 6.823], [8.679, 4.283, 8.678], [5.11, 5.6, 10.259], [10.144, 6.574, 11.952], [1.177, 5.092, 6.687], [6.14, 9.698, 8.022], [0.122, 8.522, 5.842], [1.531, 0.861, 13.126], [4.744, 5.787, 8.685], [5.435, 4.437, 6.069], [9.903, 0.354, 8.94], [4.631, 5.169, 11.842], [5.652, 0.36, 5.744], [0.051, 3.935, 6.465], [5.616, 3.9, 12.559], [9.838, 3.474, 7.86], [5.353, 2.574, 10.398], [8.956, 8.503, 7.878], [0.553, 2.463, 10.42], [1.909, 9.796, 13.273], [6.354, 2.126, 9.211], [4.578, 7.365, 8.259], [5.369, 8.294, 5.991], [9.338, 4.465, 5.511], [7.597, 8.018, 16.092], [8.583, 6.984, 5.6], [2.973, 9.179, 6.732], [9.326, 1.334, 13.598], [1.333, 9.26, 6.689], [5.412, 1.902, 7.906], [9.416, 3.952, 12.328], [9.041, 8.372, 6.256], [8.949, 7.512, 16.897], [1.845, 1.586, 6.588], [8.712, 8.869, 12.607], [5.596, 4.886, 7.632], [5.688, 2.364, 11.971], [6.303, 9.793, 9.632], [3.397, 1.702, 6.178], [0.865, 8.778, 12.588], [3.217, 5.222, 8.371], [0.969, 8.95, 8.246], [6.674, 5.241, 5.371], [6.5, 7.755, 22.203], [9.33, 4.165, 16.897], [10.456, 6.016, 22.576], [6.439, 6.073, 18.462], [7.931, 2.344, 16.456], [9.31, 2.506, 18.951], [2.398, 9.512, 22.624], [5.203, 9.504, 22.573], [2.716, 4.257, 20.8], [10.497, 4.268, 20.613], [1.468, 4.482, 16.883], [4.22, 0.866, 16.899], [2.398, 6.007, 22.618], [7.972, 0.758, 20.812], [6.498, 0.756, 22.2], [7.644, 9.509, 22.629], [0.163, 4.206, 18.496], [0.003, 0.759, 20.616], [3.94, 4.331, 17.006], [10.448, 2.52, 22.567], [2.722, 0.757, 20.808], [7.154, 6.524, 15.512], [5.253, 7.749, 20.615], [7.975, 7.762, 20.818], [3.028, 9.402, 16.747], [1.763, 9.682, 14.912], [4.232, 2.577, 18.941], [5.246, 4.254, 20.607], [2.392, 2.512, 22.618], [6.952, 1.201, 14.99], [5.956, 10.389, 16.116], [9.724, 9.562, 18.881], [2.911, 2.515, 17.199], [0.005, 7.773, 20.624], [3.813, 7.399, 16.597], [7.969, 4.263, 20.806], [3.836, 6.006, 21.09], [7.639, 2.509, 22.618], [9.087, 6.012, 21.103], [1.249, 4.261, 22.196], [0.825, 1.206, 15.06], [5.252, 0.751, 20.612], [9.692, 1.294, 16.518], [5.201, 6.0, 22.568], [2.635, 6.062, 17.477], [6.768, 3.849, 17.23], [10.388, 7.674, 18.477], [7.932, 5.577, 17.294], [5.197, 2.507, 22.565], [8.045, 3.585, 14.549], [1.478, 8.015, 17.359], [1.254, 7.762, 22.206], [1.249, 0.761, 22.201], [1.574, 0.492, 17.129], [3.838, 9.508, 21.095], [7.644, 6.005, 22.627], [9.082, 2.512, 21.093], [1.384, 2.54, 18.596], [10.454, 9.52, 22.587], [3.833, 2.508, 21.089], [1.155, 6.012, 18.873], [5.99, 9.552, 12.778], [4.463, 9.42, 15.292], [7.757, 0.047, 13.362], [9.184, 5.92, 18.918], [6.494, 4.256, 22.195], [0.008, 0.923, 18.423], [9.091, 9.512, 21.107], [2.723, 7.76, 20.811], [5.249, 4.394, 18.504], [6.521, 8.63, 17.171], [4.065, 9.433, 18.686], [4.547, 7.592, 14.757], [2.459, 2.254, 15.288], [6.82, 5.133, 13.746], [7.065, 1.619, 12.274], [6.672, 7.648, 11.926], [5.109, 0.788, 18.694], [2.879, 2.299, 13.335], [6.806, 1.079, 17.587], [7.644, 9.259, 15.072], [3.955, 5.997, 18.993], [5.231, 7.723, 18.52], [0.228, 4.451, 15.593], [3.18, 4.555, 11.866], [1.771, 3.864, 10.94]]}, "structure_after_r2SCAN": {"cell_angstrom": [10.5, 10.5, 28.0], "elements": "O Si O O O O O O Si Si O O O Si O O O Si O O Si O O O Si Si O Si Si Si Si O O O O O O Si Si O Si O Si O O O O O Si Si O O O Si O O O Si O O Si O Si O O Si Si O O O O O Hf O O O Hf O O O O O O O O O Hf O Hf O O O O O O O Hf O O O O O Hf O Hf O O O Hf O Hf Hf Hf O O O Hf O Hf Hf O O O Hf Hf O Hf O Hf O O Hf O O O Hf O Hf Hf Hf O Hf O O Li O Mg O Mg Mg Li O O O Mg Li O Li", "tags": "11000011000111110101000110110001100010001001010111000100100101010110100021211122221122221212212211122111121222221212111121122122212211111212211111111111111111", "positions_angstrom": [[0.154, 3.164, 14.32], [0.463, 1.553, 9.207], [7.84, 9.416, 5.838], [8.157, 5.403, 7.628], [1.144, 0.239, 6.085], [3.814, 4.537, 5.826], [6.966, 8.557, 10.265], [7.086, 0.765, 9.646], [5.002, 1.686, 6.361], [2.759, 5.348, 6.788], [5.724, 2.92, 5.615], [4.462, 1.366, 12.46], [4.848, 10.145, 10.396], [4.634, 10.26, 12.007], [7.632, 5.934, 12.097], [5.134, 6.415, 12.806], [7.448, 3.324, 9.136], [9.033, 5.389, 11.551], [1.737, 1.59, 8.207], [3.304, 9.478, 12.471], [8.158, 5.497, 6.0], [0.932, 2.723, 5.887], [3.029, 6.828, 6.207], [9.222, 5.097, 9.952], [9.987, 8.193, 11.887], [9.995, 9.21, 8.891], [9.974, 8.585, 10.326], [9.253, 3.012, 13.535], [6.322, 9.556, 6.404], [4.019, 7.942, 6.823], [8.679, 4.283, 8.678], [5.095, 5.612, 10.256], [10.097, 6.562, 11.96], [1.177, 5.092, 6.687], [6.14, 9.698, 8.022], [0.122, 8.522, 5.842], [1.476, 0.866, 12.966], [4.744, 5.787, 8.685], [5.435, 4.437, 6.069], [9.903, 0.354, 8.94], [4.574, 5.214, 11.823], [5.652, 0.36, 5.744], [0.051, 3.935, 6.465], [5.542, 3.939, 12.536], [9.838, 3.474, 7.86], [5.322, 2.619, 10.358], [8.956, 8.503, 7.878], [0.548, 2.491, 10.405], [1.871, 9.812, 13.15], [6.347, 2.134, 9.208], [4.578, 7.365, 8.259], [5.369, 8.294, 5.991], [9.338, 4.465, 5.511], [7.546, 8.049, 15.935], [8.583, 6.984, 5.6], [2.973, 9.179, 6.732], [9.307, 1.35, 13.476], [1.333, 9.26, 6.689], [5.412, 1.902, 7.906], [9.353, 3.946, 12.215], [9.041, 8.372, 6.256], [8.901, 7.55, 16.724], [1.845, 1.586, 6.588], [8.68, 8.87, 12.554], [5.596, 4.886, 7.632], [5.641, 2.415, 11.93], [6.289, 9.81, 9.621], [3.397, 1.702, 6.178], [0.851, 8.736, 12.529], [3.217, 5.222, 8.371], [0.969, 8.95, 8.246], [6.674, 5.241, 5.371], [6.429, 7.796, 22.012], [9.265, 4.217, 16.723], [10.386, 6.058, 22.386], [6.36, 6.112, 18.292], [7.888, 2.375, 16.356], [9.223, 2.537, 18.742], [2.328, 9.554, 22.433], [5.132, 9.545, 22.382], [2.646, 4.299, 20.609], [10.427, 4.31, 20.422], [1.41, 4.496, 16.704], [4.164, 0.907, 16.723], [2.328, 6.048, 22.427], [7.902, 0.8, 20.621], [6.428, 0.797, 22.009], [7.574, 9.55, 22.438], [0.102, 4.246, 18.308], [-0.067, 0.801, 20.425], [3.881, 4.373, 16.812], [10.378, 2.561, 22.376], [2.652, 0.799, 20.618], [7.108, 6.552, 15.349], [5.183, 7.791, 20.424], [7.905, 7.804, 20.628], [2.98, 9.446, 16.58], [1.724, 9.72, 14.78], [4.155, 2.621, 18.751], [5.175, 4.296, 20.416], [2.322, 2.553, 22.428], [6.926, 1.223, 14.867], [5.908, 10.423, 15.974], [9.668, 9.597, 18.698], [2.842, 2.561, 17.027], [-0.065, 7.815, 20.433], [3.764, 7.438, 16.425], [7.899, 4.305, 20.616], [3.766, 6.048, 20.899], [7.569, 2.55, 22.427], [9.017, 6.054, 20.912], [1.178, 4.302, 22.005], [0.776, 1.24, 14.912], [5.181, 0.792, 20.421], [9.642, 1.316, 16.351], [5.131, 6.041, 22.378], [2.563, 6.106, 17.283], [6.712, 3.881, 17.097], [10.333, 7.717, 18.296], [7.862, 5.618, 17.145], [5.127, 2.549, 22.374], [8.0, 3.592, 14.437], [1.424, 8.066, 17.19], [1.184, 7.804, 22.016], [1.179, 0.803, 22.01], [1.524, 0.541, 16.967], [3.768, 9.549, 20.904], [7.574, 6.047, 22.436], [9.012, 2.554, 20.902], [1.312, 2.582, 18.43], [10.384, 9.562, 22.396], [3.762, 2.55, 20.898], [1.092, 6.05, 18.682], [5.952, 9.606, 12.703], [4.417, 9.458, 15.133], [7.73, 0.09, 13.254], [9.12, 5.965, 18.738], [6.424, 4.298, 22.004], [-0.048, 0.956, 18.244], [9.021, 9.554, 20.916], [2.653, 7.802, 20.62], [5.171, 4.438, 18.318], [6.463, 8.644, 17.006], [4.0, 9.476, 18.517], [4.47, 7.618, 14.579], [2.418, 2.274, 15.111], [6.772, 5.162, 13.7], [7.028, 1.69, 12.21], [6.646, 7.676, 11.92], [5.039, 0.83, 18.518], [2.816, 2.332, 13.2], [6.752, 1.096, 17.454], [7.609, 9.298, 14.935], [3.874, 6.038, 18.801], [5.149, 7.752, 18.331], [0.152, 4.535, 15.421], [3.117, 4.615, 11.843], [1.686, 3.963, 10.915]]}, "run_times": ["melt and quench of 2 cells with the learned potential PET-MAD, 64 runs (158 atoms): 2,810 to 4,881 s each on 4 vCPUs (AMD EPYC, Intel Xeon).", "r²SCAN relaxation, 128 runs (158 atoms): 86 to 916 s each on 16 vCPUs (AMD EPYC, Intel Xeon).", "HSE06 single point, 4 runs (158 atoms): 367 to 1,049 s each on 16 vCPUs (AMD EPYC, Intel Xeon)."]}